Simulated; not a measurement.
{"formula": "KMgP3O9", "space_group": "P-6c2", "property": "orbital make-up of the electronic states", "method": {"name": "r²SCAN, with Löwdin's projections of the states", "program": "our DFT code", "known_error": "In our tests on 61 crystals, our DFT code and VASP agreed within 0.05 eV on a centre and 1 point on a share nine times in ten, but another choice of orbitals often changes a share by 10 to 60% of itself, and typically moves a centre by 0.1 eV, or by 0.3 for an early metal's d and 0.7 for a metal's p."}, "notes": ["Our DFT code projects the states on free atoms' orbitals, made orthogonal by Löwdin's method, and our own script averages over energy, so counts and shares are approximate.", "A shell's centre is the mean energy of the middle 80% of its filled states, over all its element's atoms, and its marks are the means around their 10% and 90% points. Its count includes its share of the bonds, so a formally empty shell has one too.", "Energies are from the valence-band top, and states are counted down to −12 eV, or −17 for K 3p. A shell may have gaps between its marks, so its centre is a mean and needn't be a level. Weight in a distant band can pull a mark far out, and the centre too.", "The shares of the highest filled and the lowest empty state are means over any states that are degenerate with them. Those within 0.3 eV can differ, since a flatter band nearby can outweigh that state.", "The remaining notes are on the crystal's structure and ground state.", "A real form can lie above another if it is made at high pressure or temperature. DFT can also misrank two forms, as r²SCAN puts rutile above anatase, and hcp Co above bcc.", "The gap in r²SCAN is typically 20 to 30% too narrow, by our tests."], "caution": "Some of these results are doubtful; see the notes after them.", "values": {"filled_shells": {"K 3p": {"electrons_per_atom": 6.0, "centre_eV": -10.85, "lower_mark_eV": -11.0, "upper_mark_eV": -10.6}, "P 3p": {"electrons_per_atom": 1.1, "centre_eV": -5.9, "lower_mark_eV": -10.4, "upper_mark_eV": -2.1}, "O 2p": {"electrons_per_atom": 5.1, "centre_eV": -3.08, "lower_mark_eV": -7.4, "upper_mark_eV": -0.6}}, "shares_within_0.3_eV_of_the_valence_band_top_percent": {"O 2p": 98, "the rest": 1}, "shares_within_0.3_eV_of_the_conduction_band_bottom_percent": {"O 2p": 4, "the rest": 96}, "shares_of_the_highest_filled_state_percent": {"O 2p": 99, "the rest": 1}, "shares_of_the_lowest_empty_state_percent": {"O 2p": 2, "the rest": 98}}, "structure": {"cell": {"a": 6.623, "c": 9.822}, "sites": [["K", "2a", 0, 0, 0], ["Mg", "2c", "1/3", "2/3", 0], ["P", "6k", 0.4416, 0.049, 0.25], ["O", "6k", 0.4275, 0.2839, 0.25], ["O", "12l", 0.0741, 0.4115, 0.12]], "relaxed_in": "r²SCAN", "starting_structure": "a measured one from the Crystallography Open Database"}, "ground_state": {"method": "r²SCAN", "program": "our DFT code", "energy_above_hull_meV_per_atom": 6, "magnetic_order": "none"}, "notes_on_the_results": {"notes": ["What a shell has below the lowest energy that is counted, as in the 2s bands of N, O and F, is left out, so its count can be short. That limit may run through a band here, so the marks and centres of P 3p may depend on it.", "The highest energy at which K 3p holds most of the states is −10.76 eV, with no empty range between that and the next filled states.", "The rest of the states lies in shells that aren't named, such as most elements' outer s, or in no orbital, as between the atoms. At the conduction-band bottom it is so large that the named shells are a poor description. Most metals' empty p shells aren't projected on, so their neighbours' counts and shares take in part of that weight.", "The remaining notes are on the crystal's structure and ground state.", "The crystal lies 6 meV per atom above another structure of this formula, one from our own calculations in space group R3."]}, "run_times": {"this_property": ["Our DFT code, r²SCAN single point with density of states (28 atoms, 75 k-points, 600-point k-mesh for the density of states): 32 s on 16 vCPUs (AMD EPYC)."]}}